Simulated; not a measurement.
{"step": "SiCl2F2* → SiClF2* + Cl*", "face": "CoSi₂(111)", "about": "Part of a network of reactions for the thermal atomic layer deposition of CoSi2 on itself. The slab was cut from the crystal at rev-vdW-DF2's lattice (a = 5.349 Å), and is 10.7 Å thick, with its lowest 50% of atoms held and Si outermost. In rev-vdW-DF2 it had the lowest surface energy of 18 endings of 9 low-index faces that aren't polar, each in its smallest cell, at chemical potentials midway between those of the film's equilibria with its two neighbouring solids. In rev-vdW-DF2's tests of this slab with Cl, CO and an adatom, a finer k-mesh than the energies' moved an energy of adsorption by up to 0.02 eV (1.6%), a wider cell (where the site was the same) by 0.01 eV (1.2%), and more held layers by 0.09 eV (7.5%), where the percentages are of those energies' mean size.", "method": "Plane-wave PAW DFT in our DFT code. rev-vdW-DF2 made the structures and vibrations, from starts that learned potentials proposed, and r²SCAN+rVV10, optB88-vdW and RPBE are single points on those structures. optB88-vdW is close kin to rev-vdW-DF2, so their agreement shows little, and RPBE has no dispersion, so it binds large fragments too weakly. A star marks what is adsorbed. Each fragment is alone in its cell on a clean face, where a film that grows is crowded and rough. Energies are electronic, with no zero-point energy unless they say so. The slab is Co36Si72, with its lowest 54 atoms held, in a cell of 1.12 nm² by 30 Å, with a dipole correction. Its k-mesh is 2×2 shifted for structures and 3×3 shifted for energies, which are extrapolated from a Gaussian smearing of 0.2 eV. Each energy had a search for lower electronic states. rev-vdW-DF2's also tested for a magnet, and the other methods have spin only where it found one. Wavenumbers are with the slab held still, so by the reduced mass the stretch of a bond to one of its atoms is too low, by up to about half where that atom is much the lighter. Reactants and products are each at their lowest found, and apart, from runs that aren't among those timed here. For a metal complex that any cycle doses, a whole silane, H2, O2, O3 and N2O, that is only among the forms in which it lands from the gas. Free molecules and solids were relaxed in rev-vdW-DF2 too, in cells and meshes of their own, and each method has one cutoff for them and the slab. Atoms count as bonded within 1.22 times the sum of their covalent radii plus 0.1 Å, and hollows of different stacking aren't told apart.", "search": "The learned potential PET-MAD began 18 scans and 40 guesses with the bonds half made, and refined the lowest, which it also tried at 24 other places. Another learned potential climbed from 32 copies of the lowest tops. DFT tried 3 of the lowest paths, and a lower one may exist. Moves between sites and conformers are taken to be faster than the step. One calculator jumped between all these structures, which is the likely cause of any warning on its trajectory's energy.", "known_errors": ["Against 15 barriers of small molecules on Ru, Rh, Ir and NiAl, derived from measurements (three are those of functionals that match molecular beams, one of them RPBE), the mean absolute error was 0.41 eV (46% of the mean size) in rev-vdW-DF2, 0.50 (55%) in r²SCAN+rVV10, 0.35 (39%) in optB88-vdW and 0.16 (18%) in RPBE. On average rev-vdW-DF2 put the 7 from the gas 0.56 eV (77%) too low, the 5 splittings on the surface 0.29 eV (31%) too low and the 3 recombinations 0.28 eV (22%) too high. In rev-vdW-DF2, 29 differences between them of over 0.2 eV (0.87 on average) were 58% off, and 86% had the right sign. So rev-vdW-DF2 missed our pass mark (0.2 eV and 25%, with differences under 50% off and 85% right in sign). RPBE met it. Trends between faces are barely tested. No measured case had a halogen, a precursor or a large ligand, or was on Mo or a silicide.", "A random 162 steps were searched again on PET-MAD alone, about three times as hard and from another seed. In rev-vdW-DF2 its top was over 0.1 eV lower (about 14% of a typical barrier) in 24, and that much higher in 11. Only 10 of the lower ones were converged saddles that lead to the products, and those were at most 0.5 eV lower.", "As a test of the program alone, VASP made r²SCAN+rVV10 single points on the same structures for 1099 steps of smaller fragments without spin. Its barriers differed from our DFT code's by a mean 0.004 eV (0.6% of their mean size), and by at most 0.03."], "outcome": "The top is a saddle that was converged on DFT's forces, with a negative curvature along its mode. DFT relaxations from its two sides gave the structures before and after it. Those could stop at 0.05 eV/Å, so either may be a shelf and no true minimum.", "top_above_the_reactants_eV": {"rev-vdW-DF2": 1.05, "r²SCAN+rVV10": 1.0, "optB88-vdW": 1.13, "RPBE": 1.31, "range": "0.31 eV, 28% of their mean size (0.13 eV without RPBE)"}, "top_above_the_free_molecule_eV": {"rev-vdW-DF2": 0.73, "r²SCAN+rVV10": 0.65, "optB88-vdW": 0.71, "RPBE": 1.48, "range": "0.83 eV, 93% of their mean size (0.08 eV without RPBE)", "signs": "agree"}, "reaction_energy_eV": {"rev-vdW-DF2": -0.78, "r²SCAN+rVV10": -0.98, "optB88-vdW": -0.66, "RPBE": -0.36, "range": "0.62 eV, 89% of their mean size (0.32 eV without RPBE)", "signs": "agree"}, "rates": {"about": "By transition-state theory, at kT/h over the highest in free energy of the top and the two sides, with no tunnelling, diffusion or count of equivalent paths. Where two fragments meet, a constant is per site, and is to be multiplied by both coverages. The adsorbate's atoms vibrate harmonically on a rigid slab, with imaginary modes and those under 50 cm⁻¹ raised to that, which understates the entropy of what is loosely bound.", "°C": [200, 300, 400], "forward": {"rev-vdW-DF2_zero_point_change_to_the_top_eV": -0.03, "rev-vdW-DF2_prefactor_over_the_top_at_300_°C_per_s": "1.2e+12", "log10_rate_constant_per_s": {"rev-vdW-DF2": [1.2, 3.1, 4.5], "r²SCAN+rVV10": [1.7, 3.6, 4.9], "optB88-vdW": [0.3, 2.4, 3.9], "RPBE": [-1.6, 0.8, 2.5], "range": [3.3, 2.8, 2.4], "range_without_RPBE": [1.4, 1.2, 1.0]}}, "backward": {"rev-vdW-DF2_zero_point_change_to_the_top_eV": -0.01, "rev-vdW-DF2_prefactor_over_the_top_at_300_°C_per_s": "6.6e+12", "log10_rate_constant_per_s": {"rev-vdW-DF2": [-6.6, -3.2, -0.8], "r²SCAN+rVV10": [-8.2, -4.5, -1.9], "optB88-vdW": [-6.2, -2.9, -0.5], "RPBE": [-4.9, -1.8, 0.4], "range": [3.3, 2.7, 2.3], "range_without_RPBE": [2.0, 1.6, 1.4]}}, "from_the_gas": {"about": "Of an ideal gas that is trapped at every collision, and then either leaves or takes this step, on 15 sites a nm².", "collisions_per_site_and_s_at_10_Pa": [6900.0, 6300.0, 5800.0], "log10_chance_per_collision": {"rev-vdW-DF2": [-12.1, -10.5, -9.4], "r²SCAN+rVV10": [-11.3, -9.9, -8.8], "optB88-vdW": [-11.9, -10.4, -9.3], "RPBE": [-20.0, -17.1, -15.0], "range": [8.7, 7.2, 6.2], "range_without_RPBE": [0.8, 0.6, 0.6]}}}, "in_rev-vdW-DF2": {"apart": {"SiCl2F2*": "no bond to the slab", "Cl*": "Cl to 1 Co and 1 Si", "SiClF2*": "Si to 1 Co and 1 Si"}, "along_the_path": {"before": {"eV_against_the_top_on_the_structures_mesh": -1.01, "parting_Si2–Cl4_Å": 2.02, "bonded": "no bond to the slab"}, "top": {"eV_against_the_top_on_the_structures_mesh": 0.0, "parting_Si2–Cl4_Å": 2.21, "bonded": "Si to 1 Si; Cl to 1 Co"}, "after": {"eV_against_the_top_on_the_structures_mesh": -1.4, "parting_Si2–Cl4_Å": 3.4, "bonded": "Si to 1 Si; Cl to 1 Co and 1 Si"}}, "at_the_top": {"bonds_to_the_slab_Å": {"Si2–Si(s)": [2.84], "Cl4–Co(s)": [2.45]}, "own_bonds_Å": {"F1–Si2": 1.59, "Si2–F3": 1.6, "Si2–Cl4": 2.21, "Si2–Cl5": 2.06}, "bader_charge_e": -0.21, "bader_charges_e": {"F1": -0.86, "Si2": 2.87, "F3": -0.86, "Cl4": -0.64, "Cl5": -0.71}, "work_function_eV": {"clean": 5.15, "with_it": 5.33}, "d_band_centre_of_the_bonded_atoms_when_clean_eV": -1.26, "largest_move_of_a_slab_atom_Å": 0.21, "wavenumbers_cm-1": "121i 18 28 42 68 96 151 189 212 252 260 367 496 797 914", "structure_Å": "F1 0.00 0.00 2.70; Si2 1.56 -0.33 2.80; F3 2.47 0.98 2.77; Cl4 1.98 -2.34 1.97; Cl5 1.82 -0.94 4.75; Si(s) 1.88 -0.14 -0.02; Co(s) 1.89 -2.47 -0.47"}}, "notes": ["SiCl2F2* is taken as it lands from the gas, with no full bond from its Si to the slab. A form with one may be much lower, and may be the one in which it lands on another face.", "In RPBE the reactant lies above the free molecule at this structure, so that method's rates here mean little."], "run_times": ["a search for a fragment's poses with the learned potential PET-MAD (113 atoms): 1,422 s on 16 vCPUs (Intel Xeon).", "a search for a step's saddles with the learned potential PET-MAD (113 atoms): 2,031 s on 16 vCPUs (AMD EPYC).", "rev-vdW-DF2 search for a saddle and its ends in our DFT code, with the learned potential PET-MAD choosing the steps, 2 runs (113 atoms): 793 to 896 s each on 16 vCPUs (AMD EPYC, Intel Xeon).", "rev-vdW-DF2 relaxation of a slab in our DFT code (108 atoms): 32 s on 16 vCPUs (AMD EPYC).", "rev-vdW-DF2 single point on a slab in our DFT code, with a search for lower electronic states, 3 runs (108 to 113 atoms): 27 to 418 s each on 16 vCPUs (AMD EPYC).", "r²SCAN+rVV10 single point on a slab in our DFT code, with a search for lower electronic states, 2 runs (108 to 113 atoms): 159 to 184 s each on 16 vCPUs (AMD EPYC).", "optB88-vdW single point on a slab in our DFT code, with a search for lower electronic states, 2 runs (108 to 113 atoms): 43 to 89 s each on 16 vCPUs (AMD EPYC).", "RPBE single point on a slab in our DFT code, with a search for lower electronic states, 2 runs (108 to 113 atoms): 38 to 96 s each on 16 vCPUs (AMD EPYC, Intel Xeon).", "searches for saddles and their ends with a learned potential, and not DFT (113 atoms): 14 s on one shared H100.", "rev-vdW-DF2 force constants of an adsorbate by finite differences in our DFT code (113 atoms): 498 s on 16 vCPUs (AMD EPYC)."]}